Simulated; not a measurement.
{"formula": "Cs2KMn3F12", "space_group": "C2/c", "property": "band gap", "method": {"name": "HSE06, without phonons or spin–orbit coupling", "program": "dft", "known_error": "In our tests on 44 magnetic insulators of 3d metals, HSE06 missed the measured gap, mostly an edge of absorption, by 0.7 eV on average, and was usually too wide."}, "notes": ["Excitations within a partly filled d shell can absorb light far below this gap.", "The remaining notes are on the crystal's structure and ground state.", "r²SCAN+U can choose the wrong magnetic order, or give one to a crystal that really has none."], "caution": "The crystal's structure or ground state is in some doubt; see the notes after the results.", "structure": {"cell": {"a": 13.145, "b": 7.61, "c": 12.611, "beta": 108.52}, "sites": [["Cs", "8f", 0.1912, 0.2135, 0.3244], ["K", "4e", 0, 0.7266, 0.25], ["Mn", "4a", 0, 0, 0], ["Mn", "4b", 0, 0.5, 0], ["Mn", "4c", 0.25, 0.25, 0], ["F", "8f", 0.0116, 0.0318, 0.146], ["F", "8f", 0.0519, 0.2327, 0.533], ["F", "8f", 0.0718, 0.4621, 0.1479], ["F", "8f", 0.1246, 0.4474, 0.9616], ["F", "8f", 0.164, 0.0773, 0.0354], ["F", "8f", 0.2015, 0.1842, 0.8526]], "relaxed_in": "r²SCAN+U (U = 1.7 eV on Mn)", "starting_structure": "a calculated one from the Materials Project"}, "values": {"band_gap_eV": 3.71, "gap_type": "direct", "valence_top_at": "Γ", "conduction_bottom_at": "Γ", "least_direct_gap_eV": 3.71, "sizes_of_the_largest_moments_within_atomic_spheres_μB": {"Mn": 3.28}}, "ground_state": {"method": "r²SCAN+U", "program": "dft", "energy_above_hull_meV_per_atom": 0, "band_gap_eV": 2.0, "magnetic_order": "ferromagnetic", "kind_of_order_is_decided_in_this_method": false}, "notes_on_the_results": {"notes": ["Both edges belong to the majority spin.", "The remaining notes are on the crystal's structure and ground state.", "The magnetic order is undecided, since the lowest states are too close to rank with confidence."]}, "run_times": {"this_property": ["HSE06 single point with band energies (36 atoms, 15 k-points, bands at 7 k-points, spin-polarised): 66 s on 32 vCPUs (AMD EPYC)."]}}